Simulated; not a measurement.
{"formula": "Th4Si3S", "space_group": "I4/mmm", "property": "relaxed structure and formation energy", "method": {"name": "r²SCAN", "program": "our DFT code", "known_error": "On alloys and other crystals with few anions or none in our tests, it missed measured formation enthalpies by 0.05 eV per atom and volumes by 1.5% on average. Its competing phases and elements may have used any of our builds. Put on one zero, their energies agreed within 0.13 meV per atom in nine of ten, but about one magnetic run in fifty ended in another state."}, "notes": ["A learned potential took the relaxation's first steps, and DFT finished it. No distortion of lower symmetry was looked for, except any that an order of spins or orbitals brings, so the crystal may be unstable against one.", "The values with spin–orbit coupling rest on a further run, with no atom moved. All the others leave it out. In our tests on ThN and ThTe, the coupling raised the formation energy by 0.01 eV per atom in our DFT code, but by 0.06 and 0.03 in VASP.", "The hull is built from a list of measured and predicted phases of these elements, in the same method. Most of those were relaxed by a learned potential and then loosely by DFT, which in a few left the potential's cell as it was.", "In our tests the cohesive energies of Th to Cm missed by up to 1 eV per atom.", "The states at the Fermi level are averaged over about 0.1 eV.", "A label such as Th1 counts that element's sites, in the structure's order.", "The formation energy is relative to fcc Th, diamond Si and orthorhombic S₈.", "Our list of phases has no other structure of this formula, so none was compared.", "Thorium has no stable isotope, so this crystal is radioactive."], "structure": {"cell": {"a": 5.976, "c": 11.985}, "sites": [["Th", "4c", 0, 0.5, 0], ["Th", "4e", 0, 0, 0.2484], ["Si", "2a", 0, 0, 0], ["Si", "4d", 0, 0.5, 0.25], ["S", "2b", 0, 0, 0.5]], "relaxed_in": "r²SCAN", "before_relaxation": {"source": "a calculated one from the Alexandria database", "space_group": "I4/mmm", "cell": {"a": 5.959, "c": 11.946}, "sites": [["Th", "4c", 0, 0.5, 0], ["Th", "4e", 0, 0, 0.2492], ["Si", "2a", 0, 0, 0], ["Si", "4d", 0, 0.5, 0.25], ["S", "2b", 0, 0, 0.5]]}}, "values": {"formation_energy_eV_per_atom": -1.102, "energy_above_hull_meV_per_atom": 0, "cohesive_energy_eV_per_atom": 6.19, "band_gap_eV": 0.0, "states_at_fermi_level_per_eV_per_atom": 0.41, "unenhanced_sommerfeld_coefficient_mJ_per_K2_per_mol_of_atoms": 0.96, "density_g_per_cm3": 8.1, "volume_Å3_per_atom": 26.75, "magnetic_order": "none", "formation_energy_with_spin_orbit_eV_per_atom": -1.108, "band_gap_with_spin_orbit_eV": 0.0, "states_at_fermi_level_with_spin_orbit_per_eV_per_atom": 0.42, "dimensions_of_bonding": 3, "is_polar": false, "nearest_neighbours_Å": {"Th–Si": 2.98, "Th–S": 2.99}, "neighbours": {"Th1": "4 Si (2 at 2.99 and 2 at 3.00 Å) and 2 S at 2.99 Å", "Th2": "5 Si (1 at 2.98 and 4 at 2.99 Å) and 1 S at 3.01 Å", "Si1": "6 Th (2 at 2.98 and 4 at 2.99 Å) [octahedron]", "Si2": "6 Th (4 at 2.99 and 2 at 3.00 Å) [octahedron]", "S": "6 Th (4 at 2.99 and 2 at 3.01 Å) [STh₆ octahedron]"}, "lowest_mixture_of_other_formulas": [{"formula": "Th3Si2S", "space_group": "Immm", "share_of_atoms": 0.75, "formation_energy_eV_per_atom": -1.217, "structure_is_from": "Alexandria"}, {"formula": "ThSi", "space_group": "Pnma", "share_of_atoms": 0.25, "formation_energy_eV_per_atom": -0.718, "structure_is_from": "the Materials Project"}], "energy_above_that_mixture_meV_per_atom": -10}, "notes_on_the_results": {"notes": ["The relaxed crystal is itself among the listed phases, one from Alexandria.", "No lower state came from starting with parallel spins."]}, "run_times": {"relaxation_and_ground_state": ["The learned potential PET-MAD, first guess at the structure, which DFT may not use (8 atoms): 10 s on 4 vCPUs (Intel Xeon).", "Our DFT code, r²SCAN single point, 4 runs (8 atoms): from 6 s (432 k-points) to 16 s (147 k-points, spin-polarised, light settings) on 4 vCPUs, summing to 37 s.", "Our DFT code, r²SCAN single point (8 atoms, 147 k-points, spin-polarised, light settings): 3 s on one H100 GPU.", "Our DFT code, r²SCAN relaxation (8 atoms, 200 k-points, 4 steps): 17 s on 4 vCPUs (Intel Xeon 6975P-C).", "Our DFT code, r²SCAN single point with band energies (8 atoms, 200 k-points, bands at 112 k-points): 43 s on 4 vCPUs (Intel Xeon Platinum 8175M).", "Our DFT code, r²SCAN single point with density of states (8 atoms, 5×5×5 k-mesh, 10×10×10 k-mesh for the density of states): 19 s on 4 vCPUs (Intel Xeon Platinum 8488C).", "Our DFT code, r²SCAN+SOC single point with density of states (8 atoms, 5×5×5 k-mesh, 10×10×10 k-mesh for the density of states): 4 s on one H100 GPU.", "Together these used 8.4 vCPU-minutes and 7 s of an H100."]}}